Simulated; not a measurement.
{"formula": "Cu2HfTeSe2", "space_group": "C2/m", "property": "electric field gradients and quadrupole couplings", "method": {"name": "r²SCAN", "program": "dft", "known_error": "In our tests on 74 crystals, 83 quadrupole couplings of various elements lay typically 10% from the measured ones, and within 25% four times in five, though small ones can be far off."}, "notes": ["The gradients are for atoms at rest. Vzz is the tensor's principal value of largest size. A coupling is the size of eQVzz/h, for the isotope's tabulated quadrupole moment Q (Stone, IAEA, INDC(NDS)-0833, 2021). A site's number counts its element's sites in the structure's order.", "Spin–orbit coupling is left out, which can move the gradients at and beside Hf and Te. In our tests it moved some heavy elements' by next to nothing, and Bi's in Bi₂Se₃ by over half.", "The remaining notes are on the crystal's structure and ground state.", "r²SCAN puts Cu's and Ag's filled d levels too high, so such a compound's gap is typically 0.6 to 1.1 eV too narrow, and can close."], "values": {"sites": {"Cu1": {"Vzz_1e21_V_per_m2": 3.67, "asymmetry": 0.24, "Vzz_axis": "at 85° to its shortest bond (to Se)", "isotope": "63Cu", "quadrupole_coupling_size_MHz": 19.5, "highest_NQR_line_MHz": 9.85}, "Cu2": {"Vzz_1e21_V_per_m2": -4.67, "asymmetry": 0.42, "Vzz_axis": "towards a neighbouring Se", "isotope": "63Cu", "quadrupole_coupling_size_MHz": 24.9, "highest_NQR_line_MHz": 12.8}, "Hf": {"Vzz_1e21_V_per_m2": -14.0, "asymmetry": 0.03, "isotope": "177Hf", "quadrupole_coupling_size_MHz": 1137, "highest_NQR_line_MHz": 244}, "Te": {"Vzz_1e21_V_per_m2": 14.9, "asymmetry": 0.54}, "Se1": {"Vzz_1e21_V_per_m2": -9.86, "asymmetry": 0.6}, "Se2": {"Vzz_1e21_V_per_m2": -14.9, "asymmetry": 0.47}}}, "structure": {"cell": {"a": 19.753, "b": 3.922, "c": 6.958, "beta": 98.68}, "sites": [["Cu", "4i", 0.0498, 0, 0.1477], ["Cu", "4i", 0.2887, 0, 0.5572], ["Hf", "4i", 0.3477, 0, 0.9534], ["Te", "4i", 0.0805, 0, 0.7994], ["Se", "4i", 0.2462, 0, 0.2147], ["Se", "4i", 0.4102, 0, 0.6604]], "relaxed_in": "r²SCAN", "starting_structure": "a calculated one from the Open Quantum Materials Database"}, "ground_state": {"method": "r²SCAN", "program": "dft", "energy_above_hull_meV_per_atom": 81, "magnetic_order": "none"}, "notes_on_the_results": {"notes": ["By Löwdin's projections, Cu1's d orbitals hold 9.76 electrons, and dxy + dx²−y² − (dxz + dyz)/2 − dz² is +0.05, with z along the axis of Vzz; Cu2's d orbitals hold 9.81 electrons, and dxy + dx²−y² − (dxz + dyz)/2 − dz² is 0.00, with z along the axis of Vzz. These counts move charge from anions to cations, so they compare only between sites with like neighbours, and to about 0.03 electron. A positive imbalance makes Vzz more positive, but uneven p orbitals, which aren't counted, often outweigh it."]}, "run_times": {"this_property": ["r²SCAN single point with electric field gradients (12 atoms, 150 k-points): 48 s on 4 vCPUs (Intel Xeon).", "r²SCAN single point (12 atoms, 150 k-points): 66 s on 4 vCPUs (Intel Xeon).", "Together these used 7.6 vCPU-minutes."]}}